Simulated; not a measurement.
{"formula": "C", "space_group": "Fd-3m", "property": "the electronic and static permittivities, Born charges and optical vibrations at Γ", "method": {"name": "the dielectric response, starting from the crystal as relaxed in revPBE", "program": "our DFT code", "run_in": "revPBE", "as_run": ["Our DFT code calculated the response to a field and the vibrations at Γ by perturbation theory in revPBE, for the relaxed crystal."], "by_quantity": ["birefringence: revPBE, of the electrons alone, at long wavelengths; in size", "refractive index: revPBE, of the electrons alone, at long wavelengths"], "in_general": "Perturbation theory gives the electronic permittivity and, except in most magnets, the Born charges. Where it can't take the ground state's functional, another stands in. Harmonic vibrations give the ions' part. Against measurements, r²SCAN's electronic permittivity was typically 5% off (HSE06's 2%), at worst 31% high or 66% low, and the top frequency 3%. Across 120 crystals, r²SCAN's static permittivity was typically 4% off below 20, and 21% above. Our DFT code gives the electrons' response and force constants. A repeat uses VASP. Our own scripts take slopes where runs give only forces or Berry phases, impose symmetry and sum rules, find the modes, and apply Gonze and Lee's formulas."}, "notes": ["Our DFT code calculated the response to a field and the vibrations at Γ by perturbation theory in revPBE, for the relaxed crystal.", "The Born charges are zero by symmetry."], "values": {"electronic_permittivity": 5.89, "static_permittivity": 5.9, "refractive_index": 2.427, "birefringence": 0, "lowest_optical_vibration_at_Γ_in_cm⁻¹": 1281, "highest_vibration_at_Γ_without_the_longitudinal_shift_in_cm⁻¹": 1281, "highest_vibration_at_Γ_with_the_longitudinal_shift_in_cm⁻¹": 1281}, "structure": {"origin_choice": 2, "cell": {"a": 3.584}, "sites": [["C", "8a", 0.125, 0.125, 0.125]], "relaxed_in": "revPBE", "starting_structure": "a measured one from the Crystallography Open Database"}, "notes_on_the_results": {"notes": ["Electronic permittivity ε∞, with the ions held: 5.89. Well below the gap and above the vibrations, the mean gives a refractive index of 2.427.", "No vibration is polar, so the static permittivity is the same.", "Optical vibrations at Γ in cm⁻¹: 1281 (×3)."]}, "run_times": {"this_calculation": ["Our DFT code, revPBE DFPT Γ-point phonons, permittivity and Born charges with their ground state (2 atoms, 9×9×9 k-mesh, 10×10×10 k-mesh for the field's response in a reduced basis): 3 s on 4 vCPUs (Intel Xeon)."]}}